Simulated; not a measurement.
{"formula": "La2MgTiO6", "space_group": "P2_1/c", "property": "relaxed structure and ground state", "method": {"name": "PBE", "program": "dft", "in_general": "The crystal is relaxed with density functional theory in a plane-wave PAW code, using PBE, a GGA functional, with spin. DFT starts from a learned potential's guess (PET-MAD or PET-OMat) where that lies near the starting structure, and from the starting structure too where the guess goes far. A few collinear magnetic orders are tried wherever a moment survives, and the relaxation keeps the starting symmetry unless such an order lowers it. All this is at 0 K, for perfectly ordered crystals, without zero-point energy, spin–orbit coupling, a Hubbard U or long-range dispersion forces."}, "structure": {"cell": {"a": 5.582, "b": 5.655, "c": 9.683, "beta": 125.11}, "sites": [["La", "4e", 0.2576, 0.0389, 0.7494], ["Mg", "2a", 0, 0, 0], ["Ti", "2d", 0.5, 0, 0.5], ["O", "4e", 0.1753, 0.022, 0.2577], ["O", "4e", 0.2618, 0.7033, 0.0425], ["O", "4e", 0.3423, 0.2178, 0.0451]], "relaxed_in": "PBE", "starting_structure": "a measured one from the Crystallography Open Database", "before_relaxation": {"space_group": "P2_1/c", "cell": {"a": 5.547, "b": 5.562, "c": 9.603, "beta": 125.24}, "sites": [["La", "4e", 0.2562, 0.0296, 0.7504], ["Mg", "2a", 0, 0, 0], ["Ti", "2d", 0.5, 0, 0.5], ["O", "4e", 0.1819, 0.0136, 0.2556], ["O", "4e", 0.2623, 0.7013, 0.0328], ["O", "4e", 0.3345, 0.2379, 0.0552]]}}, "values": {"volume_Å3_per_atom": 12.5, "density_g_per_cm3": 5.92, "formation_energy_eV_per_atom": -3.249, "band_gap_eV": 3.22, "least_direct_gap_eV": 3.22, "magnetic_order": "none"}, "measured": ["Measured at an unlisted temperature: a = 5.547 Å, b = 5.562 Å, c = 9.603 Å and β = 125.24° (Lee et al., Journal of Materials Science. Letters 19, 131, 2000; COD 1521493). The relaxed volume is 3.3% larger. In the measured cell, the relaxed fractional coordinates put every atom within 0.17 Å of its measured place."], "notes_on_the_results": {"notes": ["Relaxed La₂MgTiO₆: space group P2_1/c, 20 atoms in the primitive cell, 12.50 Å³ per atom, 5.92 g/cm³", "Neighbours: La has 8 O at 2.40 to 2.81 Å [2 more O at 3.21 to 3.22 Å]. Mg has 6 O (2 at 2.09 and 4 at 2.10 Å) [MgO₆ octahedron]. Ti has 6 O (2 at 1.97, 2 at 1.98 and 2 at 1.99 Å) [TiO₆ octahedron]. O1 has 1 Ti at 1.98 Å, 1 Mg at 2.09 Å and 2 La at 2.40 and 2.54 Å. O2 has 1 Ti at 1.97 Å, 1 Mg at 2.10 Å and 3 La (1 at 2.44, 1 at 2.68 and 1 at 2.80 Å). O3 has 1 Ti at 1.99 Å, 1 Mg at 2.10 Å and 3 La (1 at 2.44, 1 at 2.66 and 1 at 2.81 Å). The shortest La–Mg distance is 3.27 Å, La–Ti 3.28 Å, La–La 3.91 Å and Mg–Ti 3.96 Å.", "Formation energy: −3.249 eV per atom, from double hcp La (space group P6_3/mmc), hcp Mg (space group P6_3/mmc), hcp Ti (space group P6_3/mmc) and O₂ molecules.", "Magnetism: no moments survive from a start with parallel spins.", "Band gap (PBE): 3.22 eV, direct, at Γ."]}, "run_times": {"this_calculation": ["PBE single point, 2 runs (20 atoms): 12 s (150 k-points) and 15 s (36 k-points, spin-polarised) on 4 vCPUs (AMD EPYC).", "PBE relaxation (20 atoms, 36 k-points, 7 steps): 77 s on 4 vCPUs (Intel Xeon).", "PBE single point with band energies (20 atoms, 36 k-points, bands at 91 k-points): 8 s on 16 vCPUs (AMD EPYC).", "PBE single point with band energies (20 atoms, 36 k-points, bands at 15 k-points): 7 s on 4 vCPUs (AMD EPYC).", "Together these used 9.5 vCPU-minutes."]}}